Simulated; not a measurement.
{"formula": "YRuSb", "space_group": "Pnma", "property": "Mössbauer parameters", "of": {"nucleus": "121Sb"}, "method": {"name": "r²SCAN", "program": "dft", "known_error": "In our tests its isomer shifts missed 16 measured ones by 0.5 mm/s on average, and its quadrupole couplings missed 83 measured ones of various elements, three of them Sb's, by 10% in the median."}, "notes": ["The parameters are for atoms at rest. Velocities are for the γ ray of 37.13 keV. The coupling is eQVzz, for the ground level's tabulated quadrupole moment Q of −543 mb (Stone, IAEA, INDC(NDS)-0833, 2021).", "The isomer shift is against InSb, from the density at the nucleus by a straight line that is fitted to the measured shifts of 16 sites. In our tests that line put InSb itself at +0.47 mm/s, and not at zero. How well it ranks similar crystals hasn't been tested.", "Spin–orbit coupling is left out, which can move the gradients at and beside Sb. In our tests it moved some heavy elements' by next to nothing, and Bi's in Bi₂Se₃ by over half."], "structure": {"cell": {"a": 7.212, "b": 4.569, "c": 7.689}, "sites": [["Y", "4c", 0.0083, 0.25, 0.2021], ["Ru", "4c", 0.3487, 0.25, 0.9403], ["Sb", "4c", 0.214, 0.25, 0.6089]], "relaxed_in": "r²SCAN", "starting_structure": "a calculated one from the Alexandria database"}, "values": {"sites": {"Sb": {"isomer_shift_mm_per_s": 2.47, "quadrupole_coupling_mm_per_s": -2.44, "Vzz_1e21_V_per_m2": 5.57, "asymmetry": 0.27, "Vzz_axis": "at 65° to its shortest bond (to Ru)"}}}, "ground_state": {"method": "r²SCAN", "program": "dft", "energy_above_hull_meV_per_atom": 117, "magnetic_order": "none"}, "notes_on_the_results": {"notes": ["By Löwdin's projections, Sb's valence shell holds 1.43 s and 3.56 p electrons, of which the p orbital along the axis of Vzz holds 1.18 electrons, and the two across it 1.19 each on average. These counts move charge from anions to cations, so they compare only between sites with like neighbours, and to about 0.03 electron. In our tests an imbalance of under 0.2 electron followed the gradient poorly. In a few test crystals an s electron was worth about −19 mm/s of shift, and a p electron +1."]}, "run_times": {"this_property": ["r²SCAN single point with electric field gradients, 2 runs (12 atoms): 9 s (350 k-points) and 16 s (720 k-points) on 16 vCPUs (AMD EPYC).", "r²SCAN single point (12 atoms, 350 k-points): 15 s on 16 vCPUs (Intel Xeon).", "Together these used 11 vCPU-minutes."]}}